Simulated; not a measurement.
{"formula": "ZnSc2S4", "space_group": "Fd-3m", "property": "point defect", "of": {"defect": "S vacancy"}, "method": {"name": "DD-RSH-CAM supercell at one k-point, with the atoms held where r²SCAN left them after a search in PBEsol, and corrected for its size", "program": "VASP 6.6.1, with our DFT code for the band gap and the permittivities, and pydefect 0.10.1 for the correction", "known_error": "Seven anion vacancies' levels were 0.2 eV from measured ones on average."}, "notes": ["Charges from +2 to 0 were calculated, in a supercell of 56 atoms whose images lie 10.5 Å apart. There, at one mean-value k-point, away from Γ, VASP relaxed six defect structures with PBEsol, and then, with r²SCAN, the best at each charge that the defect held. A relaxation stops, often at its first step in the second functional, once it is predicted to gain under 4 meV more in the first or 8 meV in the second, and that gain is counted. One that runs out of steps may have up to 50 meV left. The size correction (after Kumagai and Oba) uses a static permittivity of 15.4.", "Only the nearest neighbours are listed, so longer bonds may be left out."], "caution": "Some of these results are doubtful; see the notes after them.", "values": {"host_band_gap_eV": 2.03, "stable_charges": null, "transition_levels": [{"charges": "+2/0", "above_valence_band_eV": null, "below_conduction_band_eV": null}]}, "structure": {"origin_choice": 2, "cell": {"a": 10.491}, "sites": [["Zn", "8a", 0.125, 0.125, 0.125], ["Sc", "16d", 0.5, 0.5, 0.5], ["S", "32e", 0.2545, 0.2545, 0.2545]], "relaxed_in": "r²SCAN", "starting_structure": "a calculated one from the Materials Project"}, "ground_state": {"method": "r²SCAN", "program": "our DFT code", "energy_above_hull_meV_per_atom": 3, "magnetic_order": "none"}, "notes_on_the_results": {"notes": ["VASP then ran DD-RSH-CAM on three of the defect's structures and on the perfect cell, with the atoms held. Those are the states that were stable in r²SCAN or might become so, and the hybrid hasn't tested any other charge. The valence-band top is the perfect cell's highest level, moved by r²SCAN's step from its k-point to the true top, and the gap of 2.0 eV is DD-RSH-CAM's by our DFT code. DD-RSH-CAM's share of exact exchange falls from 100% at short range to 15% at long range, which is the inverse of the crystal's electronic permittivity, and is half way between at 0.4 Å.", "A carrier that is widely spread in r²SCAN isn't shown to be localised in the hybrid. In so small a cell its exchange with itself and the size correction then make its level too deep, so that isn't settled.", "As the Fermi level rises through the gap, the defect's charge seems to go from +2 to 0. (+2/0) isn't settled, and came out 1.94 eV above the valence-band top and 0.09 eV below the conduction-band bottom. It takes more than one electron at once, but there the charge +1 lies 0.01 eV higher by a hydrogen-like estimate, so near that a negative U isn't shown. No negative state was found to be stable in the gap.", "Counting from the valence-band top, the study from r²SCAN's energies, in HSE06's gap of 1.6 eV, has (+2/+1) shallow, about 0.073 eV from the conduction-band bottom by a hydrogen-like model; (+1/0) shallow, about 0.018 eV from the conduction-band bottom by a hydrogen-like model.", "At a charge of +2, its nearest Zn (at first 2.35 Å away) moves about 0.8 Å outwards, and its 3 nearest Sc (at first 2.58 Å away) move about 0.3 Å outwards. At a charge of 0, one Zn atom nearby moves 1.2 Å towards the site, and then has 3 S at 2.89 to 3.04 Å and 2 Sc at 3.43 Å.", "In DD-RSH-CAM some of the charge is in a band at a charge of +1, so that state is left out.", "No run was made at a negative charge, since the search stops where PBEsol shows no level of the defect's own for more electrons, so such a state isn't ruled out.", "The remaining notes are on the crystal's structure and ground state.", "Learned potentials relaxed some other structures of this formula and put them higher, and DFT didn't calculate them, so one may still be lower.", "At its size, the gap in r²SCAN is typically 20 to 40% too narrow, by our tests, and can be under half the real one."]}, "run_times": {"this_property": ["Our DFT code, r²SCAN DFPT permittivity and Born charges with their ground state (14 atoms, 5×5×5 k-mesh, further k-points of its own for the field's response): 22 s on 16 vCPUs (AMD EPYC).", "Our DFT code, RPA@r²SCAN dielectric matrix at one q-point with its ground state (14 atoms, 4 k-points, 1,204 empty bands, 150 eV screening cutoff): 31 s on 16 vCPUs (AMD EPYC).", "Our DFT code, DD-RSH-CAM single point (14 atoms, 4×4×4 k-mesh): 58 s on 16 vCPUs (AMD EPYC).", "Our DFT code, r²SCAN single point (14 atoms, 3×3×3 k-mesh): 7 s on 4 vCPUs (AMD EPYC).", "Our DFT code, HSE06 single point (14 atoms, 4×4×4 k-mesh): 33 s on 16 vCPUs (AMD EPYC).", "Our DFT code, r²SCAN single point with band energies (14 atoms, 4×4×4 k-mesh, bands at 4 k-points): 10 s on 4 vCPUs (AMD EPYC).", "Our DFT code, r²SCAN DFPT Γ-point phonons, permittivity and Born charges with their ground state (14 atoms, 5×5×5 k-mesh, further k-points of its own for the field's response): 49 s on 16 vCPUs (AMD EPYC).", "pydefect, finite-size charge corrections, 7 runs: 2 to 3 s each on 4 vCPUs, summing to 16 s.", "Its runs, timed or not, include those on the perfect crystal, and the semilocal search for the defect's structures."]}}